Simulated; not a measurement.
{"formula": "FrYZnPo3", "space_group": "Cmcm", "property": "electric field gradients and quadrupole couplings", "method": {"name": "r²SCAN+rVV10", "program": "dft", "known_error": "In our tests on 74 crystals, 83 quadrupole couplings of various elements lay typically 10% from the measured ones, and within 25% four times in five, though small ones can be far off."}, "notes": ["The gradients are for atoms at rest. Vzz is the tensor's principal value of largest size. A coupling is the size of eQVzz/h, for the isotope's tabulated quadrupole moment Q (Stone, IAEA, INDC(NDS)-0833, 2021). A site's number counts its element's sites in the structure's order.", "Spin–orbit coupling is left out, which can move the gradients at and beside Po. In our tests it moved some heavy elements' by next to nothing, and Bi's in Bi₂Se₃ by over half.", "The remaining notes are on the crystal's structure and ground state.", "Nearly all the compounds of Fr and Po from which the hull is built are copies of like elements' compounds, so a missing competing phase is likelier than usual.", "The ground state's two gaps alone don't show whether spin–orbit coupling has inverted the bands.", "Without spin–orbit coupling, the gap in r²SCAN+rVV10 of a compound of Pb, Bi or Po can be far wider than the real one, as it is in PbTe and Bi₂Te₃.", "With spin–orbit coupling a gap in r²SCAN+rVV10 is usually too narrow, unless the bands are inverted, so it needn't be nearer the real one than the gap without."], "caution": "Some of these results are doubtful; see the notes after them.", "structure": {"cell": {"a": 4.484, "b": 17.358, "c": 11.892}, "sites": [["Fr", "4c", 0, 0.2543, 0.25], ["Y", "4a", 0, 0, 0], ["Zn", "4c", 0, 0.5406, 0.25], ["Po", "4c", 0, 0.9411, 0.25], ["Po", "8f", 0, 0.3766, 0.5545]], "relaxed_in": "r²SCAN+rVV10", "starting_structure": "a guess, made by putting other elements into another crystal's structure, with its cell estimated from like compounds, by learned potentials and a fit to DFT's volumes"}, "values": {"sites": {"Fr": {"Vzz_1e21_V_per_m2": 9.22, "asymmetry": 0.48}, "Y": {"Vzz_1e21_V_per_m2": 2.63, "asymmetry": 0.38}, "Zn": {"Vzz_1e21_V_per_m2": -2.27, "asymmetry": 0.66, "Vzz_axis": "along c", "isotope": "67Zn", "quadrupole_coupling_size_MHz": 6.7, "highest_NQR_line_MHz": 1.88}, "Po1": {"Vzz_1e21_V_per_m2": 33.1, "asymmetry": 0.9}, "Po2": {"Vzz_1e21_V_per_m2": 52.6, "asymmetry": 0.03}}}, "ground_state": {"method": "r²SCAN+rVV10", "program": "dft", "energy_above_hull_meV_per_atom": 0, "magnetic_order": "none"}, "notes_on_the_results": {"notes": ["We haven't compared a gradient at Fr, Po1 and Po2 with measurement, so the known error doesn't cover it.", "Where the asymmetry is near 1, Vzz's sign and axis say little."]}, "run_times": {"this_property": ["r²SCAN+rVV10 single point with electric field gradients (12 atoms, 120 k-points): 25 s on 16 vCPUs (Intel Xeon)."]}}